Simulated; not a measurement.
{"material": "amorphous In₆₆Sn₃₄ oxide", "nominal_atomic_percent": {"In": 24.72, "O": 62.55, "Sn": 12.73}, "how_its_cells_were_made": "The learned potential PET-MAD-S 1.6 cooled 6 melts of about 98 atoms (starting temperature 3600 to 4200 K) at 80 to 92 K/ps, with its pressure corrected to DFT's, to 45% of their starting temperature, and then to 300 K in a few ps. VASP, in r²SCAN+rVV10 without spin, then relaxed each glass's atoms and volume at 0 K. Springs kept the hot anions from pairing. So fast a quench leaves more disorder than a real glass has, and the composition may really crystallise or unmix.", "cell": "Number 4 of 6. One cell's values scatter about the glass's.", "atoms_in_the_cell": {"In": 24, "O": 62, "Sn": 13}, "structure": {"method": "A learned potential's quench, last relaxed in r²SCAN+rVV10 by our DFT code.", "cubic_cell_side_angstrom": 10.936, "positions_angstrom": {"In": [[4.31, 7.85, 8.42], [1.29, 2.0, 9.9], [1.91, 2.31, 6.69], [9.56, 8.76, 5.41], [8.59, 6.21, 2.79], [0.28, 4.66, 0.5], [7.29, 0.58, 10.3], [4.26, 0.0, 7.42], [4.17, 10.66, 0.04], [1.42, 10.19, 8.2], [7.35, 3.18, 5.21], [5.77, 7.96, 5.41], [10.24, 4.43, 5.4], [4.66, 4.87, 6.17], [9.47, 3.61, 8.58], [9.71, 9.75, 2.55], [8.4, 3.25, 0.74], [5.29, 5.42, 2.84], [8.46, 8.59, 10.24], [4.3, 3.0, 0.55], [7.37, 10.11, 7.42], [1.69, 10.27, 5.15], [3.11, 6.69, 0.69], [5.95, 2.77, 8.7]], "O": [[7.59, 9.84, 2.7], [5.19, 7.0, 0.5], [7.8, 8.15, 6.33], [2.74, 9.56, 6.77], [8.49, 4.76, 4.34], [6.39, 6.06, 6.03], [10.64, 10.5, 4.3], [9.98, 8.78, 0.72], [9.06, 2.76, 6.58], [8.65, 1.81, 3.94], [4.83, 9.73, 1.76], [3.85, 7.08, 2.68], [6.2, 3.61, 6.89], [6.1, 0.77, 8.04], [6.63, 4.5, 1.26], [0.43, 2.64, 5.1], [8.71, 10.63, 5.99], [0.5, 0.11, 9.87], [6.23, 7.0, 8.87], [3.71, 4.54, 1.79], [9.05, 7.58, 8.58], [2.3, 3.76, 10.45], [7.83, 2.53, 9.67], [4.77, 9.36, 4.4], [7.92, 5.07, 9.15], [5.51, 9.19, 7.19], [9.4, 4.9, 1.45], [2.75, 1.3, 0.66], [5.13, 4.25, 9.92], [5.28, 1.43, 10.47], [0.32, 0.02, 1.66], [0.69, 3.27, 8.15], [9.58, 5.51, 7.11], [6.25, 1.2, 4.82], [3.87, 6.96, 6.49], [2.63, 1.14, 8.4], [7.76, 7.13, 0.7], [8.01, 1.28, 1.26], [0.79, 3.22, 2.1], [0.81, 8.47, 9.3], [0.35, 5.61, 9.55], [3.13, 6.45, 9.51], [0.71, 5.57, 4.39], [2.43, 8.85, 1.01], [0.29, 8.11, 6.45], [1.4, 5.91, 7.16], [0.57, 0.48, 6.62], [1.42, 5.93, 1.65], [2.75, 2.65, 3.54], [10.3, 3.0, 10.5], [3.64, 9.66, 9.29], [6.65, 9.57, 10.87], [3.23, 5.32, 4.59], [1.89, 8.37, 4.22], [8.54, 10.35, 9.1], [3.3, 3.85, 7.4], [5.43, 3.81, 4.29], [6.6, 7.07, 3.2], [2.65, 10.91, 3.38], [3.52, 1.25, 5.79], [9.55, 7.89, 3.54], [5.3, 1.64, 2.34]], "Sn": [[0.77, 9.52, 0.16], [3.42, 8.98, 3.0], [7.7, 6.4, 7.54], [7.09, 0.82, 2.99], [10.89, 6.99, 8.14], [2.03, 4.59, 3.1], [9.92, 1.19, 5.47], [1.62, 1.4, 2.34], [2.04, 6.81, 5.47], [2.16, 4.84, 8.74], [6.33, 8.39, 1.59], [4.49, 1.92, 4.17], [6.46, 5.71, 10.5]]}}, "density": {"method": "The volume that VASP's r²SCAN+rVV10 gave after the learned potential's quench.", "known_error": "It was 4% from the measured density (root mean square) in 45 oxide glasses and dense films.", "g_per_cm3": 6.72}, "thermal_conductivity": {"method": "Calculated by the harmonic theory of Allen and Feldman, in r²SCAN+rVV10 without spin, by our plane-wave PAW DFT code. That relaxed the cell's atoms again at its volume, to 0.003 eV/Å, and found its force constants by perturbation theory, at 500 eV and Γ. They were interpolated to 4×4×4 wavevectors, with the long-ranged forces of the Born charges. A mode's diffusivity sums its couplings to the others by the heat flux, and we gave that sum's delta function a Gaussian's standard deviation of 1 meV, which is four spacings of the lower half of the modes. The modes have Bose–Einstein statistics, and the structure is frozen at every temperature. Anharmonicity, the long free paths of sound waves, any electrons' heat and a film's interfaces are left out.", "known_error": "It usually reads low, and it failed its check on films. For about 55 bulk oxide glasses at room temperature, it gave a median 0.8 of the measured value, and 0.65 to 1.1 for eight in ten. About a quarter of those were measured as diffusivities, which we multiplied by our own heat capacities. For 19 oxide and nitride films the median was 0.8 too, but that range was 0.5 to 1.6, and it predicted the changes between one laboratory's films no better than assuming none. In–Zn and In–Ga–Zn oxides read 0.45 to 0.75, and no oxide of Hf or Zr could be checked. Other temperatures are nearly unchecked, and the cold values can be much lower still, as Si₃N₄'s was at 100 K.", "cautions": ["Some of these results are doubtful; see the notes after them."], "at_300_k_w_per_m_k": 0.774, "along_x_y_and_z_at_300_k_w_per_m_k": [0.751, 0.78, 0.791], "by_temperature_w_per_m_k": {"100 K": 0.435, "150 K": 0.569, "200 K": 0.663, "250 K": 0.729, "300 K": 0.774, "400 K": 0.83, "500 K": 0.859, "600 K": 0.877}, "notes_on_the_results": {"cautions": ["In this cell, the Bragg reflections are near or over our limit for a glass, so there may be some crystalline order."]}}, "dielectric_response": {"method": "Perturbation theory in r²SCAN+rVV10 by our DFT code, on a shifted 2×2×2 mesh, with the ions' part from the harmonic modes at Γ. One soft mode can dominate that part in a cell.", "known_error": "These weren't themselves checked against measurements. In 356 oxide cells both constants were a median 2% above those of a method in VASP, whose static constant erred by about 25% against measured oxides. That one was 1.6 to 1.8 times too high for five of nine films with much La or Zr, and only 0.4 to 0.6 of the four highest measured constants, those of Nb₂O₅, SrTa₂O₆, LaLuO₃ and a bismuth borate.", "electronic_dielectric_constant": 4.39, "static_dielectric_constant": 17.7, "mean_born_charges_e": {"In": 3.28, "O": -2.11, "Sn": 4.03}}, "run_times": ["r²SCAN+rVV10 relaxation, perturbation theory with a field and Allen–Feldman sums in our DFT code (99 atoms): 666 s on 16 vCPUs (AMD EPYC)."]}